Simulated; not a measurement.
{"formula": "Ce2CuSbS5", "space_group": "Ima2", "property": "Mössbauer parameters", "of": {"nucleus": "121Sb"}, "method": {"name": "r²SCAN", "program": "dft", "known_error": "In our tests its isomer shifts missed 16 measured ones by 0.5 mm/s on average, and its quadrupole couplings missed 83 measured ones of various elements, three of them Sb's, by 10% in the median."}, "notes": ["The parameters are for atoms at rest. Velocities are for the γ ray of 37.13 keV. The coupling is eQVzz, for the ground level's tabulated quadrupole moment Q of −543 mb (Stone, IAEA, INDC(NDS)-0833, 2021).", "The hyperfine field rests on the calculated magnetic order, leaves out its orbital and dipolar parts, and isn't given as a value. At Sb in Pd₂MnSb it was 15% too large (Phys. Rev. C 13, OSTI 7362589).", "The isomer shift is against InSb, from the density at the nucleus by a straight line that is fitted to the measured shifts of 16 sites. In our tests that line put InSb itself at +0.47 mm/s, and not at zero. How well it ranks similar crystals hasn't been tested.", "Spin–orbit coupling is left out, which can move the gradients at and beside Ce and Sb. In our tests it moved some heavy elements' by next to nothing, and Bi's in Bi₂Se₃ by over half.", "The gradients are those of the magnetic state, whose order, uneven filling of the orbitals or slight distortion can give a site a gradient or an asymmetry that the structure's symmetry forbids.", "The remaining notes are on the crystal's structure and ground state.", "r²SCAN leaves the 4f electron of trivalent Ce at the Fermi level, which can make an insulator a metal. A partly filled 4f shell has several states in r²SCAN, and a calculation can end in one that is up to 0.1 eV per atom above the lowest.", "Beside the open 4f shell of trivalent Ce, Eu or Yb, the gap in r²SCAN usually opens at the 4f levels, and was 4 to 8 times too narrow in our tests on five oxides.", "r²SCAN can choose the wrong magnetic order, or give one to a crystal that really has none."], "caution": "The crystal's structure or ground state is in some doubt; see the notes after the results.", "values": {"sites": {"Sb": {"isomer_shift_mm_per_s": -4.63, "quadrupole_coupling_mm_per_s": 10.12, "Vzz_1e21_V_per_m2": -23.1, "asymmetry": 0.2, "Vzz_axis": "at 58° to its shortest bond (to S)", "contact_hyperfine_field_T": null}}}, "structure": {"cell": {"a": 13.255, "b": 7.535, "c": 7.65}, "sites": [["Ce", "4a", 0, 0, 0], ["Ce", "4b", 0.25, 0.139, 0.3849], ["Cu", "4a", 0, 0, 0.5339], ["Sb", "4b", 0.25, 0.6759, 0.2178], ["S", "4b", 0.25, 0.5094, 0.498], ["S", "8c", 0.1052, 0.1828, 0.6703], ["S", "8c", 0.1015, 0.6572, 0.8304]], "relaxed_in": "r²SCAN", "starting_structure": "a measured one from the Crystallography Open Database"}, "ground_state": {"method": "r²SCAN", "program": "dft", "energy_above_hull_meV_per_atom": 29, "magnetic_order": "antiferromagnetic"}, "notes_on_the_results": {"notes": ["At Sb the calculation gives a contact hyperfine field of size 0.5 to 0.9 T.", "The remaining notes are on the crystal's structure and ground state.", "The ground state's band edges weren't searched for again with spin–orbit coupling, so its gap with that may be too wide."]}, "run_times": {"this_property": ["r²SCAN single point with electric field gradients (36 atoms, 64 k-points, spin-polarised): 84 min on 16 vCPUs (AMD EPYC).", "r²SCAN single point with electric field gradients (36 atoms, 64 k-points, spin-polarised): 67 min on 32 vCPUs (AMD EPYC).", "r²SCAN single point with electric field gradients, with its SCF unconverged, 2 runs (36 atoms, 64 k-points, spin-polarised): 41 min each on 16 vCPUs (AMD EPYC).", "r²SCAN single point (36 atoms, 64 k-points, spin-polarised): 79 min on 16 vCPUs (AMD EPYC).", "Together these used 101 vCPU-hours."]}}